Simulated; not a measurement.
{"formula": "K2NaUCl6", "space_group": "P2_1/c", "property": "magnetic ordering temperature, exchange couplings and magnons", "method": {"name": "r²SCAN+U (U = 1 eV on uranium) fit to collinear orders' energies, with a classical Monte Carlo", "program": "The DFT code and UppASD 6.0.2", "known_error": "Our tests had too few crystals with such spins to give its error."}, "notes": ["These values belong to the calculated collinear order, which may well not be the real one, and another order would have others.", "The couplings are from the energies of collinear orders, with the relaxed crystal held. 13 runs were made, in cells of up to 40 atoms. The k-meshes have 12 to 24 points.", "The remaining notes are on the crystal's structure and ground state.", "The ground state's moments on uranium are the spins alone, without the orbital moments that spin–orbit coupling brings. The real moments on uranium, and their order, may be quite different, or they may vanish.", "In our tests on UO₂, CeO₂ and CeF₃, the gap in r²SCAN+U was about 1 to 3 eV too narrow (against the measured gaps in Chen and Kaltsoyannis, J. Phys. Chem. C 126, 11426, 2022; Lukens et al., Chemical Science, 2023; and Itoh et al., Journal of Luminescence, 2009).", "With spin–orbit coupling a gap in r²SCAN+U is usually too narrow, so it needn't be nearer the real one than the gap without.", "r²SCAN+U can choose the wrong magnetic order, or give one to a crystal that really has none."], "caution": "Some of these results are doubtful; see the notes after them.", "values": {"curie_temperature_K": null}, "structure": {"cell": {"a": 7.304, "b": 7.73, "c": 12.662, "beta": 123.8}, "sites": [["K", "4e", 0.2172, 0.0756, 0.7447], ["Na", "2a", 0, 0, 0], ["U", "2d", 0.5, 0, 0.5], ["Cl", "4e", 0.1388, 0.1951, 0.4445], ["Cl", "4e", 0.2489, 0.702, 0.4391], ["Cl", "4e", 0.3655, 0.0387, 0.2496]], "relaxed_in": "r²SCAN+U (U = 1 eV on uranium)", "starting_structure": "a calculated one from the Alexandria database"}, "ground_state": {"method": "r²SCAN+U", "program": "dft", "energy_above_hull_meV_per_atom": 27, "magnetic_order": "ferromagnetic", "kind_of_order_is_decided_in_this_method": false}, "notes_on_the_results": {"notes": ["Because of the f moments of U, none of the figures below is given as a value.", "They are fitted to E = −Σ J e·e over pairs of unit vectors, so a positive J favours parallel spins. There are 4 couplings, out to 7.7 Å, which take in those of longer bonds. The fit misses the energies by 0.00 meV per spin, where those energies span 0.05 meV per spin. The spins are U 3.0 μB, by the orders' net moments. Spin–orbit coupling is left out, and the functional describes the f moments of U badly, so what follows may be far from the truth.", "No coupling reaches 0.01 meV, so its spins are as good as free, and there are no values.", "The remaining notes are on the crystal's structure and ground state.", "The magnetic order is undecided, since the lowest states are too close to rank with confidence. The spins lie 7.3 Å or more apart and hardly couple, so they would be paramagnetic at all but the lowest temperatures."]}, "run_times": {"this_property": ["r²SCAN+U single point, 13 runs (spin-polarised): from 26 s (20 atoms, 24 k-points) to 2.0 min (40 atoms, 12 k-points) on 16 vCPUs (Intel Xeon), summing to 17 min."]}}